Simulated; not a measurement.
{"formula": "Mg3AgAu6", "space_group": "P2_1/m", "property": "orbital make-up of the electronic states", "method": {"name": "r²SCAN, with Löwdin's projections of the states", "program": "our DFT code", "known_error": "In our tests on 61 crystals, our DFT code and VASP agreed within 0.05 eV on a centre and 1 point on a share nine times in ten, but another choice of orbitals often changes a share by 10 to 60% of itself, and typically moves a centre by 0.1 eV, or by 0.3 for an early metal's d and 0.7 for a metal's p."}, "notes": ["Our DFT code projects the states on free atoms' orbitals, made orthogonal by Löwdin's method, and our own script averages over energy, so counts and shares are approximate.", "A shell's centre is the mean energy of the middle 80% of its filled states, over all its element's atoms, and its marks are the means around their 10% and 90% points. Its count includes its share of the bonds, so a formally empty shell has one too.", "Energies are from the Fermi level, and states are counted down to −12 eV. A shell may have gaps between its marks, so its centre is a mean and needn't be a level. Weight in a distant band can pull a mark far out, and the centre too.", "Densities of states are of both spins, and are converged to about 5%, except beside narrow peaks and in dips. Those at the Fermi level are averaged over about 0.1 eV, so beside a steep edge they take in its tail.", "These states are calculated without spin–orbit coupling, which would split Au 5d."], "caution": "Some of these results are doubtful; see the notes after them.", "values": {"filled_shells": {"Ag 4d": {"electrons_per_atom": 9.9, "centre_eV": -4.81, "lower_mark_eV": -6.3, "upper_mark_eV": -3.3}, "Au 5d": {"electrons_per_atom": 9.8, "centre_eV": -4.76, "lower_mark_eV": -6.3, "upper_mark_eV": -3.1}}, "states_at_the_fermi_level_per_eV_per_atom": 0.26, "mean_states_per_eV_per_atom_in_ranges_from_the_fermi_level": {"−1.5 to 0 eV": 0.27, "−0.3 to 0 eV": 0.27, "0 to 0.3 eV": 0.26, "0 to 1.5 eV": 0.26}, "shares_at_the_fermi_level_percent": {"Au 5d": 13, "Ag 4d": 1, "the rest": 85}, "states_at_the_fermi_level_per_eV_per_atom_of_its_element": {"Ag 4d": 0.036, "Au 5d": 0.057}}, "structure": {"cell": {"a": 7.711, "b": 4.768, "c": 10.153, "beta": 111.24}, "sites": [["Mg", "2e", 0.0741, 0.25, 0.2245], ["Mg", "2e", 0.2916, 0.25, 0.0173], ["Mg", "2e", 0.6776, 0.25, 0.6201], ["Ag", "2e", 0.8848, 0.25, 0.4284], ["Au", "2e", 0.0852, 0.25, 0.7242], ["Au", "2e", 0.2883, 0.25, 0.5224], ["Au", "2e", 0.4698, 0.25, 0.3194], ["Au", "2e", 0.4989, 0.25, 0.8297], ["Au", "2e", 0.6885, 0.25, 0.1308], ["Au", "2e", 0.8961, 0.25, 0.9259]], "relaxed_in": "r²SCAN", "starting_structure": "a calculated one from the Alexandria database"}, "ground_state": {"method": "r²SCAN", "program": "our DFT code", "energy_above_hull_meV_per_atom": 8, "magnetic_order": "none"}, "notes_on_the_results": {"notes": ["Within 1.5 eV of the Fermi level the density of states, per eV and atom and averaged over about 0.1 eV, is highest (0.30) at −0.80 eV. Within 1.5 eV of the Fermi level it is lowest (0.23) at the lower end of that range.", "The rest of the states lies in shells that aren't named, such as most elements' outer s, or in no orbital, as between the atoms. At the Fermi level it is so large that the named shells are a poor description. Most metals' empty p shells aren't projected on, so their neighbours' counts and shares take in part of that weight."]}, "run_times": {"this_property": ["Our DFT code, r²SCAN single point with density of states (20 atoms, 160 k-points, 882-point k-mesh for the density of states): 1.7 min on 16 vCPUs (AMD EPYC)."]}}